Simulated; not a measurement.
{"formula": "ZrTi2Cu", "space_group": "Immm", "property": "magnetic ground state among collinear orders", "method": {"name": "r²SCAN", "program": "dft", "known_error": "On metals with no moment on V to Ni or in an f shell in our tests, it told rightly whether a magnet has a net moment or is an antiferromagnet in 4 of 7, gave moments to 7 of 18 that have no magnetic order, and made weak magnets' moments several times too large. Its competing phases and elements may have used any of our builds. Put on one zero, their energies agreed within 0.13 meV per atom in nine of ten, but about one magnetic run in fifty ended in another state."}, "notes": ["The moments are spins alone, and a site's is that within a sphere whose radius is about 0.4 of its atom's shortest bond.", "The polarisation is averaged over about 0.1 eV.", "r²SCAN can give a metal moments that are too large, or that the real one lacks, and can choose the wrong order."], "caution": "Some of these results are doubtful; see the notes after them.", "structure": {"cell": {"a": 3.206, "b": 4.524, "c": 9.621}, "sites": [["Zr", "2a", 0, 0, 0], ["Ti", "4j", 0.5, 0, 0.2721], ["Cu", "2c", 0.5, 0.5, 0]], "relaxed_in": "r²SCAN", "starting_structure": "a calculated one from the Alexandria database"}, "values": {"magnetic_order": "ferromagnetic", "kind_of_order_is_decided_in_this_method": null, "net_moment_μB_per_formula_unit": 1.74, "magnetisation_T": 0.29, "site_moments_μB": {"Ti": 0.64, "Cu": 0.03}, "spin_polarisation_at_fermi_level_percent": 3, "list_of_orders": [{"order": "parallel spins", "energy_meV_per_magnetic_atom": 0}, {"order": "spins opposed in half of the Ti–Ti pairs at 2.80 Å, all at 4.38 Å and none at 4.52 Å", "energy_meV_per_magnetic_atom": 14.2}, {"order": "spins opposed in 1/4 of the Ti–Ti pairs at 2.80 Å, none at 4.38 Å and half at 4.52 Å", "energy_meV_per_magnetic_atom": 15.4}, {"order": "spins opposed in half of the Ti–Ti pairs at 2.80 Å, none at 4.38 Å and none at 4.52 Å", "energy_meV_per_magnetic_atom": 18.0}]}, "ground_state": {"method": "r²SCAN", "program": "dft", "energy_above_hull_meV_per_atom": 97}, "notes_on_the_results": {"notes": ["By their coarse meshes of k-points, the list's energies can be several meV off.", "This is the lowest state found from 12 collinear starts. The list's distances and energies, per Ti, are from rougher runs with fewer k-points, on the structure relaxed from parallel spins. With the two compared states relaxed and with the full k-points, the best other state lies 5.0 meV per Ti higher. The list leaves out further states.", "The best other state, which lay at +14.2 meV per Ti in the rougher runs, has relaxed into a structure that differs from the ground state's by a strain of up to 2.8%. A start with parallel spins that is relaxed from there reaches no clearly lower form.", "Another kind of magnetic order may lie about as low."]}}